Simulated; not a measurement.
{"formula": "Ca3La3Au4", "space_group": "Amm2", "property": "relaxed structure and formation energy", "method": {"name": "r²SCAN", "program": "our DFT code", "known_error": "On alloys and other crystals with few anions or none in our tests, it missed measured formation enthalpies by 0.05 eV per atom and volumes by 1.5% on average. Its competing phases and elements may have used one too. Put on one zero, their energies agreed within 0.13 meV per atom in nine of ten, but about one magnetic run in fifty ended in another state."}, "notes": ["A learned potential took the relaxation's first steps, and DFT finished it. No distortion of lower symmetry was looked for, except any that an order of spins or orbitals brings, so the crystal may be unstable against one.", "The values with spin–orbit coupling rest on a further run, with no atom moved. All the others leave it out. In our tests on six compounds, our DFT code and VASP differed by 0.01 eV per atom on average in the coupling's effect on the formation energy.", "The hull is built from a list of measured and predicted phases of these elements, in the same method. Most of those were relaxed by a learned potential and then loosely by DFT, which in a few left the potential's cell as it was.", "In our tests the cohesive energies of 22 transition metals missed by 0.4 eV per atom on average, and a compound carries its elements' errors in proportion.", "The states at the Fermi level are averaged over about 0.1 eV.", "A label such as Ca1 counts that element's sites, in the structure's order.", "The formation energy is relative to fcc Ca, double hcp La and fcc Au.", "Our list of phases has no other structure of this formula, so none was compared."], "values": {"formation_energy_eV_per_atom": -0.734, "energy_above_hull_meV_per_atom": 12, "cohesive_energy_eV_per_atom": 3.91, "band_gap_eV": 0.0, "states_at_fermi_level_per_eV_per_atom": 0.9, "unenhanced_sommerfeld_coefficient_mJ_per_K2_per_mol_of_atoms": 2.13, "density_g_per_cm3": 7.69, "volume_Å3_per_atom": 28.62, "magnetic_order": "none", "formation_energy_with_spin_orbit_eV_per_atom": -0.757, "band_gap_with_spin_orbit_eV": 0.0, "states_at_fermi_level_with_spin_orbit_per_eV_per_atom": 0.88, "dimensions_of_bonding": 3, "is_polar": true, "nearest_neighbours_Å": {"Ca–Au": 3.15, "La–Au": 3.16}, "neighbours": {"Ca1": "6 Au (2 at 3.15 and 4 at 3.25 Å), 4 Ca at 3.69 Å and 1 La at 3.71 Å", "Ca2": "4 Au at 3.20 to 3.28 Å, 4 Ca (2 at 3.69 and 2 at 4.09 Å) and 6 La (4 at 3.76 and 2 at 3.83 Å)", "La1": "6 Au (4 at 3.18 and 2 at 3.19 Å) and 5 Ca (1 at 3.71 and 4 at 3.83 Å)", "La2": "6 Au (2 at 3.16, 2 at 3.19 and 2 at 3.24 Å), 1 La at 3.72 Å and 4 Ca at 3.76 Å", "Au1": "4 Ca (2 at 3.15 and 2 at 3.21 Å), 4 La at 3.19 Å and 1 Au at 3.28 Å", "Au2": "6 La (2 at 3.19 and 4 at 3.24 Å), 2 Ca at 3.26 Å and 1 Au at 3.28 Å", "Au3": "4 La (2 at 3.16 and 2 at 3.18 Å), 4 Ca (1 at 3.20, 2 at 3.25 and 1 at 3.28 Å) and 1 Au at 3.28 Å"}, "lowest_mixture_of_other_formulas": [{"formula": "LaAu", "space_group": "Cmcm", "share_of_atoms": 0.52, "formation_energy_eV_per_atom": -0.9, "structure_is_from": "the Materials Project"}, {"formula": "Ca5Au2", "space_group": "C2/c", "share_of_atoms": 0.42, "formation_energy_eV_per_atom": -0.573, "structure_is_from": "the Materials Project"}, {"formula": "La2Au", "space_group": "Pnma", "share_of_atoms": 0.06, "formation_energy_eV_per_atom": -0.632, "structure_is_from": "the Materials Project"}], "energy_above_that_mixture_meV_per_atom": 12}, "structure": {"cell": {"a": 4.092, "b": 11.815, "c": 11.84}, "sites": [["Ca", "2a", 0, 0, 0], ["Ca", "4e", 0.5, 0.2456, 0.0862], ["La", "2a", 0, 0, 0.6866], ["La", "4d", 0, 0.1572, 0.3378], ["Au", "2b", 0.5, 0, 0.2027], ["Au", "2b", 0.5, 0, 0.48], ["Au", "4e", 0.5, 0.1387, 0.8383]], "relaxed_in": "r²SCAN", "before_relaxation": {"source": "a calculated one from the Alexandria database", "space_group": "Amm2", "cell": {"a": 4.113, "b": 11.821, "c": 11.895}, "sites": [["Ca", "2a", 0, 0, 0], ["Ca", "4e", 0.5, 0.2464, 0.0868], ["La", "2a", 0, 0, 0.6863], ["La", "4d", 0, 0.1568, 0.3377], ["Au", "2b", 0.5, 0, 0.2021], ["Au", "2b", 0.5, 0, 0.4799], ["Au", "4e", 0.5, 0.1392, 0.8385]]}}, "notes_on_the_results": {"notes": ["The relaxed crystal is itself among the listed phases, one from Alexandria.", "No lower state came from starting with parallel or opposed spins."]}, "run_times": {"relaxation_and_ground_state": ["The learned potential PET-MAD, first guess at the structure, which DFT may not use (10 atoms): 18 s on 4 vCPUs (AMD EPYC).", "Our DFT code, r²SCAN single point, 11 runs: from 19 s (10 atoms, 108 k-points, light settings) to 7.8 min (20 atoms, 90 k-points, spin-polarised, light settings) on 4 vCPUs, summing to 15 min.", "Our DFT code, r²SCAN single point, 2 runs (20 atoms, spin-polarised, light settings): 65 s (72 k-points) and 78 s (54 k-points) on 16 vCPUs.", "Our DFT code, r²SCAN relaxation (10 atoms, 168 k-points, 6 steps): 50 s on 4 vCPUs (Intel Xeon 6975P-C).", "Our DFT code, r²SCAN single point with band energies (10 atoms, 160 k-points, bands at 142 k-points): 4.1 min on 4 vCPUs (AMD EPYC 7R43).", "Our DFT code, r²SCAN single point with density of states (10 atoms, 64 k-points, 512-point k-mesh for the density of states): 27 s on 4 vCPUs (Intel Xeon 6975P-C).", "Our DFT code, r²SCAN+SOC single point with density of states (10 atoms, 64 k-points, 512-point k-mesh for the density of states): 2.7 min on 4 vCPUs (AMD EPYC 9R45).", "Together these used 2.2 vCPU-hours."]}}